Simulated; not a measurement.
{"formula": "SmZnSn", "space_group": "P6_3/mmc", "property": "Mössbauer parameters", "of": {"nucleus": "119Sn"}, "method": {"name": "r²SCAN", "program": "our DFT code", "known_error": "In our tests its isomer shifts missed 27 measured ones by 0.12 mm/s on average, and its splittings were typically a quarter off, and too large for tin(II)."}, "notes": ["The parameters are for atoms at rest. Velocities are for the γ ray of 23.87 keV. The splitting has the sign of eQVzz, for the excited level's tabulated quadrupole moment Q of −132 mb (Stone, IAEA, INDC(NDS)-0833, 2021).", "The isomer shift is against CaSnO₃ or SnO₂, from the density at the nucleus by a straight line that is fitted to the measured shifts of 27 sites. How well it ranks similar crystals hasn't been tested. Any hyperfine field from the 4f moments of Sm is left out.", "Spin–orbit coupling is left out, which can move the gradients at and beside Sn. In our tests it moved some heavy elements' by next to nothing, and Bi's in Bi₂Se₃ by over half.", "The remaining notes are on the crystal's structure and ground state.", "Sm is calculated as trivalent, with its 4f electrons held in the core, so their moment and levels are left out. Its PAW file is pslibrary's, regenerated with an added f projector that was set by agreement with VASP.", "The ground state's values with spin–orbit coupling are our DFT code's without it, plus the changes that VASP finds in r²SCAN, since our DFT code can't add it with our PAW files that hold 4f electrons in the core."], "values": {"sites": {"Sn": {"isomer_shift_mm_per_s": 1.71, "quadrupole_splitting_mm_per_s": 0.39, "Vzz_1e21_V_per_m2": -4.74, "asymmetry": 0, "Vzz_axis": "along c"}}}, "structure": {"cell": {"a": 4.498, "c": 16.429}, "sites": [["Sm", "2a", 0, 0, 0], ["Sm", "2b", 0, 0, 0.25], ["Zn", "4f", "1/3", "2/3", 0.159], ["Sn", "4f", "1/3", "2/3", 0.6157]], "relaxed_in": "r²SCAN", "starting_structure": "a calculated one from the Materials Project"}, "ground_state": {"method": "r²SCAN", "program": "our DFT code", "energy_above_hull_meV_per_atom": 0, "magnetic_order_without_4f_moments": "none"}, "notes_on_the_results": {"notes": ["By Löwdin's projections, Sn's valence shell holds 1.45 s and 3.55 p electrons, of which the p orbital along the axis of Vzz holds 1.18 electrons, and the two across it 1.18 each on average. These counts move charge from anions to cations, so they compare only between sites with like neighbours, and to about 0.03 electron. In our tests an imbalance of under 0.2 electron followed the gradient poorly. In a few test crystals an s electron was worth about +3.6 mm/s of shift, and a p electron −0.4."]}, "run_times": {"this_property": ["Our DFT code, r²SCAN single point with electric field gradients (12 atoms, 784 k-points): 14 s on 16 vCPUs (AMD EPYC).", "Our DFT code, r²SCAN single point with electric field gradients (12 atoms, 363 k-points): 15 s on 4 vCPUs (AMD EPYC).", "Our DFT code, r²SCAN single point (12 atoms, 363 k-points): 24 s on 4 vCPUs (AMD EPYC).", "Together these used 6.3 vCPU-minutes."]}}